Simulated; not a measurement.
{"formula": "NaScS2", "space_group": "R-3m", "property": "refractive index and optical absorption", "method": {"name": "r²SCAN by independent particles, moved to HSE06's gap, without excitons, local fields, phonons or spin–orbit coupling", "program": "dft", "known_error": "In our tests on 54 crystals with direct gaps over 1.2 eV, it missed the refractive index measured below the gap by 3% on average, while Abbe numbers were about a quarter too high, and absorption near the edge was often only half the measured."}, "notes": ["The onsets share the error of HSE06's gap. In our tests on 150 semiconductors to which it gave 1 to 4 eV, HSE06 missed the measured gap by 0.3 eV on average, and was up to about 1 eV too narrow in ionic ones.", "The remaining notes are on the crystal's structure and ground state.", "The gap in r²SCAN is typically 20 to 30% too narrow, by our tests."], "values": {"refractive_index_at_long_wavelengths": 2.31, "electronic_permittivity": 5.33, "refractive_index_at_589_nm": 2.44, "refractive_index_at_589_nm_by_polarisation": {"across c": 2.51, "along c": 2.3}, "birefringence_at_long_wavelengths": 0.16, "birefringence_at_589_nm": 0.21, "abbe_number": 13, "onset_of_direct_absorption_at_1_per_μm_eV": 3.68, "onset_above_band_gap_eV": 0.94, "onset_of_direct_absorption_at_10_per_μm_eV": 3.77, "direct_absorption_at_589_nm_per_μm": 0, "efficiency_of_an_ideal_solar_cell_0.5_μm_thick_by_direct_absorption_percent": 0.4}, "structure": {"cell": {"a": 3.76, "c": 19.697}, "sites": [["Na", "3a", 0, 0, 0], ["Sc", "3b", 0, 0, 0.5], ["S", "6c", 0, 0, 0.2391]], "relaxed_in": "r²SCAN", "starting_structure": "a calculated one from the Materials Project"}, "ground_state": {"method": "r²SCAN", "program": "dft", "energy_above_hull_meV_per_atom": 0, "magnetic_order": "none"}, "notes_on_the_results": {"notes": ["Every transition is moved up by 0.86 eV, which makes the least direct gap 3.68 eV, as in HSE06. The band gap in HSE06 is 2.74 eV, and without phonons nothing is absorbed between the two.", "The transition across r²SCAN's least direct gap, at Γ, is allowed: its Kane energy 2|p|²/m is 2.10 eV, as a mean over polarisations (3.1 across c and 0.08 along c). Several states lie at each end, and the Kane energy is summed over those at one end.", "Some polarisation reaches 1 per μm at 3.68 eV, and at 3.93 eV all of them do, a spread of 0.25 eV. By axis, it is first reached at 3.68 eV across c and 3.93 eV along c.", "Up to 11 eV, the mean ε₂, smoothed, has peaks of 10 at 4.3 eV, 9.9 at 6.0 eV, 7.1 at 7.0 eV and 5.0 at 9.1 eV.", "Sunlight (AM1.5G) offers 3.7 mA/cm² above the band gap of 2.74 eV, of which a film 500 nm thick on a mirror, with no reflection at its front, absorbs 0.2 by direct transitions. With only the radiative loss of a perfect absorber with that gap, a film's efficiency would be 0.4%. With so indirect a gap a real film also absorbs with a phonon's help, as silicon does, and could be far more efficient."]}, "run_times": {"this_property": ["HSE06 single point with band energies (4 atoms, 108 k-points, bands at 2 k-points): 8 s on 16 vCPUs (AMD EPYC).", "r²SCAN single point with independent-particle optics, 2 runs (4 atoms, 242 k-points): 5 s (1 k-point for the optics, 14 empty bands) and 57 s (22 empty bands) on 4 vCPUs (AMD EPYC).", "Together these used 6.3 vCPU-minutes."]}}